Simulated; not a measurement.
{"material": "amorphous Ta₀.₆Ti₀.₄O₂.₃ on monolayer MoTe₂", "family": "amorphous insulators on monolayer channels", "design": {"channel": "MoTe2", "host": "Ta", "guest": "Ti", "share": 0.4, "nitrogen": 0}, "what": "one periodic stack of amorphous Ta₀.₆Ti₀.₄O₂.₃ and monolayer MoTe₂, with two interfaces", "formula": "Mo12Ta24Ti16H8O96Te24", "method": "A stack is periodic, with one perfect trigonal prismatic sheet of 12 formula units between the two faces of a film of the insulator. The film was melted and quenched alone by the learned potential PET-MAD, with every mass set to 25 u, and four hydrogens on each face, which extra anions balance (two H₂O in an oxide). Restraints kept it within 21 Å, the anions apart, and each hydrogen on an anion near its face. That potential, with D3's dispersion, laid the sheet on the film and set the stack's height. Then r²SCAN+rVV10 relaxed its atoms for up to about eight steps at Γ, and r²SCAN at one other k-point lined up the sheet and the film's middle by the potentials at their atoms. The insulator's edges are medians over 6 cells of the glass alone, which PET-MAD quenched and r²SCAN relaxed. They are from PBE0 with 1/ε∞ of exact exchange, in one snapshot of PET-MAD's zero-point and 300 K vibrations. The sheet is cut from the 2H crystal, as r²SCAN+rVV10 relaxes that. Its edges are the free sheet's in HSE06, each moved as spin–orbit coupling moves r²SCAN's. The code is our DFT code, but for the crystal, the spin–orbit shifts and the glass's ε∞, which are VASP's.", "check_against_measurements": {"summary": "This method failed its check, against 20 barriers for holes by photoemission on MoS₂ and WS₂ of one or more layers. A change of insulator was 1.31 eV off (root mean square), where 0.5 was allowed and predicting no change gives 1.28. The values were 1.0 eV off, and the worst, one each of TiO₂ and ZnO, 2.5 eV. Three changes of channel on silica were 0.95 eV off, against 0.57. Six conduction edges by internal photoemission were from 0.4 eV too low to 1.4 eV too high. These figures are from before hydrogen was tethered to the anions in the melt. The channel's gap, which the barrier for electrons subtracts, is unchecked, as are the density, the permittivity and the bonds.", "properties": {}}, "caveats": ["The barriers rest on the dipoles of the film's faces, which the potential and the assumed amount of hydrogen set, and the standard errors leave that out. The potential feels no long-range field, and nothing keeps a film unpolarised. So a stack's barriers are for the film's middle, between faces whose own can differ by 2 eV. An insulator that is grown on a sheet may meet it quite differently, and its screening of the sheet's gap isn't included.", "A stack has a gap if r²SCAN gives it over 0.3 eV at its one k-point. The others are averaged in, and the mean is unsound if they are the majority.", "By our own rule, a cell is partly crystallised if its cations' strongest Bragg peak is over half a perfect crystal's. Glassy ones have 0.15 to 0.4 of it, and some lie between.", "The hybrid's gaps of these glasses can miss those of real films by about 2 eV either way. Silica's is 9.9 eV against a measured 8.9 (Afanas'ev and Stesmans, 2000).", "The quick quench leaves defects in some films, such as molecules of water, or silicon with under four anions."], "this_stack": {"electron_barrier_ev": 0.416, "hole_barrier_ev": 3.512, "r2scan_gap_at_one_k_point_ev": 1.273}, "mean_of_all_stacks": {"electron_barrier_ev": 0.236, "hole_barrier_ev": 3.693, "percent_with_a_gap": 93.75}, "partly_crystallised": false, "strongest_bragg_peak_of_the_cations": 0.247, "closest_pair_across_without_hydrogen": {"atoms": "Te–O", "angstrom": 3.23}, "hydrogens_on_no_anion": 0, "oxygens_with_two_or_more_hydrogens": 2, "quench_ps": 13.8, "structure_from_learned_potential": {"lattice_angstrom": [[12.271, 0.0, 0.0], [-6.135, 10.627, 0.0], [0.0, 0.0, 26.54]], "sites_fractional": [["Mo", 0.1716, 0.6702, 0.0715], ["Te", 0.8392, 0.3357, 0.0031], ["Te", 0.8369, 0.3361, 0.139], ["Mo", 0.3383, 0.0025, 0.071], ["Te", 0.0056, 0.6704, 0.0031], ["Te", 0.003, 0.6696, 0.1383], ["Mo", 0.1712, 0.1708, 0.0716], ["Te", 0.8373, 0.8369, 0.003], ["Te", 0.8379, 0.8378, 0.1373], ["Mo", 0.3381, 0.5035, 0.0717], ["Te", 0.0038, 0.1706, 0.0046], ["Te", 0.0036, 0.1696, 0.1396], ["Mo", 0.5038, 0.8352, 0.0707], ["Te", 0.1714, 0.5037, 0.0041], ["Te", 0.1722, 0.5037, 0.1398], ["Mo", 0.5032, 0.3346, 0.0699], ["Te", 0.1715, 0.0036, 0.0036], ["Te", 0.1709, 0.0033, 0.1386], ["Mo", 0.6705, 0.6693, 0.0702], ["Te", 0.337, 0.3374, 0.0035], ["Te", 0.3387, 0.3364, 0.139], ["Mo", 0.8371, 0.004, 0.071], ["Te", 0.5032, 0.6685, 0.0029], ["Te", 0.5063, 0.6699, 0.139], ["Mo", 0.6717, 0.1697, 0.0709], ["Te", 0.3371, 0.8353, 0.0033], ["Te", 0.3388, 0.8365, 0.1391], ["Mo", 0.8384, 0.5022, 0.07], ["Te", 0.5047, 0.1681, 0.0028], ["Te", 0.5048, 0.17, 0.1383], ["Mo", 0.0044, 0.837, 0.0705], ["Te", 0.6711, 0.5024, 0.0026], ["Te", 0.67, 0.5, 0.1363], ["Mo", 0.005, 0.3374, 0.0721], ["Te", 0.6703, 0.0023, 0.0031], ["Te", 0.67, 0.0023, 0.1386], ["O", 0.8746, 0.8029, 0.2846], ["O", 0.4542, 0.7058, 0.3712], ["O", 0.1822, 0.5157, 0.7676], ["O", 0.0481, 0.862, 0.7117], ["Ta", 0.6765, 0.9023, 0.7746], ["O", 0.9963, 0.4867, 0.8381], ["O", 0.5165, 0.0304, 0.6913], ["Ti", 0.7972, 0.3829, 0.5], ["O", 0.7783, 0.4886, 0.5394], ["O", 0.5201, 0.3026, 0.7144], ["Ta", 0.6788, 0.8185, 0.6364], ["O", 0.5301, 0.9594, 0.28], ["O", 0.6349, 0.7543, 0.8113], ["Ta", 0.7074, 0.3144, 0.3775], ["O", 0.8892, 0.8603, 0.5199], ["O", 0.6569, 0.6243, 0.5337], ["O", 0.326, 0.2372, 0.4221], ["O", 0.8602, 0.1823, 0.6272], ["O", 0.8929, 0.7047, 0.59], ["O", 0.5463, 0.7451, 0.4751], ["Ta", 0.5331, 0.3011, 0.7821], ["O", 0.7864, 0.1216, 0.2421], ["O", 0.7603, 0.0668, 0.7225], ["Ti", 0.0263, 0.0974, 0.3878], ["O", 0.2693, 0.971, 0.4152], ["Ti", 0.4731, 0.7959, 0.3114], ["Ti", 0.5207, 0.0467, 0.3313], ["O", 0.5385, 0.1788, 0.4057], ["O", 0.0294, 0.4575, 0.636], ["Ta", 0.2012, 0.2037, 0.83], ["Ta", 0.4283, 0.9712, 0.7526], ["Ti", 0.016, 0.965, 0.6704], ["Ti", 0.9785, 0.5516, 0.408], ["Ta", 0.4255, 0.5404, 0.652], ["O", 0.7677, 0.6465, 0.7458], ["Ta", 0.9309, 0.7884, 0.3468], ["O", 0.2062, 0.1905, 0.5647], ["O", 0.6509, 0.4232, 0.6248], ["Ta", 0.2696, 0.4819, 0.5307], ["O", 0.3956, 0.0932, 0.3279], ["Ta", 0.2899, 0.7969, 0.5331], ["Ta", 0.877, 0.4077, 0.7868], ["O", 0.6279, 0.9484, 0.6393], ["O", 0.6327, 0.2408, 0.5115], ["O", 0.521, 0.4926, 0.4215], ["O", 0.8284, 0.017, 0.8068], ["O", 0.0835, 0.9438, 0.6072], ["O", 0.3675, 0.3649, 0.6445], ["O", 0.2694, 0.3999, 0.8459], ["O", 0.4909, 0.5511, 0.7172], ["Ti", 0.4134, 0.7052, 0.4369], ["O", 0.8857, 0.1134, 0.3788], ["Ti", 0.5925, 0.2743, 0.6545], ["O", 0.1187, 0.3622, 0.5595], ["O", 0.7043, 0.6511, 0.2235], ["O", 0.0958, 0.8196, 0.3352], ["Ti", 0.2257, 0.8308, 0.3759], ["Ta", 0.175, 0.9459, 0.7598], ["O", 0.2636, 0.5138, 0.671], ["O", 0.5417, 0.9294, 0.7873], ["Ta", 0.7266, 0.5763, 0.5838], ["Ta", 0.7468, 0.0703, 0.4195], ["Ta", 0.227, 0.1622, 0.4956], ["Ta", 0.3538, 0.5044, 0.3018], ["O", 0.9695, 0.0334, 0.7249], ["O", 0.8719, 0.3241, 0.5442], ["O", 0.3152, 0.044, 0.7242], ["O", 0.4791, 0.7235, 0.6476], ["O", 0.6217, 0.803, 0.2903], ["Ta", 0.159, 0.4851, 0.8365], ["O", 0.7121, 0.3751, 0.7978], ["Ta", 0.9253, 0.141, 0.7536], ["O", 0.1336, 0.9873, 0.5053], ["O", 0.2608, 0.6218, 0.8678], ["Ti", 0.7114, 0.125, 0.6592], ["O", 0.341, 0.7917, 0.4643], ["Ti", 0.4442, 0.8567, 0.6556], ["O", 0.7655, 0.2268, 0.4352], ["O", 0.6566, 0.4247, 0.353], ["Ta", 0.4965, 0.1407, 0.5498], ["Ta", 0.0229, 0.8518, 0.5502], ["Ti", 0.2834, 0.2034, 0.6244], ["O", 0.1357, 0.0334, 0.8098], ["O", 0.163, 0.1208, 0.6708], ["O", 0.2551, 0.8708, 0.7902], ["O", 0.3558, 0.6553, 0.2784], ["O", 0.1309, 0.7802, 0.5325], ["O", 0.2506, 0.6266, 0.5388], ["O", 0.2924, 0.3527, 0.4938], ["O", 0.7435, 0.7012, 0.4474], ["O", 0.043, 0.3309, 0.8906], ["O", 0.6717, 0.1997, 0.3241], ["O", 0.5599, 0.4686, 0.804], ["O", 0.9576, 0.4917, 0.4694], ["O", 0.8541, 0.8992, 0.6434], ["Ti", 0.9684, 0.3252, 0.592], ["Ti", 0.6784, 0.6947, 0.2871], ["O", 0.3968, 0.531, 0.5761], ["O", 0.9685, 0.4884, 0.7298], ["O", 0.028, 0.2895, 0.7085], ["O", 0.6027, 0.9857, 0.3814], ["O", 0.1612, 0.1762, 0.8997], ["O", 0.6671, 0.8109, 0.7166], ["O", 0.8865, 0.417, 0.3668], ["O", 0.3376, 0.8247, 0.6038], ["O", 0.2593, 0.3801, 0.2606], ["Ta", 0.102, 0.459, 0.6998], ["O", 0.3691, 0.8613, 0.3465], ["O", 0.1436, 0.6669, 0.3965], ["O", 0.0925, 0.1486, 0.4493], ["O", 0.1302, 0.1652, 0.3363], ["O", 0.3846, 0.1727, 0.5098], ["O", 0.5201, 0.5455, 0.2921], ["O", 0.3629, 0.2497, 0.8095], ["Ti", 0.3537, 0.4051, 0.4258], ["O", 0.8734, 0.2592, 0.7906], ["O", 0.5003, 0.1321, 0.7913], ["O", 0.6132, 0.1613, 0.6076], ["O", 0.6782, 0.8333, 0.566], ["O", 0.7179, 0.2666, 0.6885], ["Ta", 0.6943, 0.5549, 0.4083], ["O", 0.3552, 0.8124, 0.7134], ["O", 0.9592, 0.9257, 0.385], ["O", 0.8982, 0.6459, 0.3936], ["O", 0.7278, 0.4328, 0.4407], ["Ta", 0.6218, 0.6194, 0.7667], ["O", 0.0805, 0.2276, 0.7985], ["O", 0.4284, 0.9752, 0.53], ["O", 0.4224, 0.1798, 0.6125], ["O", 0.2952, 0.4263, 0.3662], ["O", 0.6279, 0.6372, 0.6321], ["O", 0.3144, 0.538, 0.4571], ["O", 0.7559, 0.9643, 0.4681], ["Ti", 0.3778, 0.129, 0.3925], ["Ta", 0.714, 0.7952, 0.4995], ["O", 0.7337, 0.6701, 0.3508], ["H", 0.8086, 0.1835, 0.2682], ["H", 0.171, 0.2272, 0.3097], ["H", 0.7042, 0.0551, 0.2529], ["H", 0.7944, 0.6895, 0.2203], ["H", 0.3582, 0.4544, 0.852], ["H", 0.9586, 0.2784, 0.8778], ["H", 0.072, 0.2747, 0.9029], ["H", 0.1519, 0.1075, 0.9208]]}, "structure_after_r2scan": {"lattice_angstrom": [[12.271, 0.0, 0.0], [-6.135, 10.627, 0.0], [0.0, 0.0, 26.54]], "sites_fractional": [["Mo", 0.2083, 0.681, 0.0676], ["Te", 0.8746, 0.3457, 0.0007], ["Te", 0.8735, 0.3471, 0.1364], ["Mo", 0.3768, 0.0127, 0.0675], ["Te", 0.0415, 0.6789, 0.9991], ["Te", 0.0409, 0.6797, 0.1353], ["Mo", 0.209, 0.1812, 0.0682], ["Te", 0.8741, 0.8465, 0.9997], ["Te", 0.8765, 0.8473, 0.1338], ["Mo", 0.3747, 0.5123, 0.068], ["Te", 0.0411, 0.1818, 0.0022], ["Te", 0.0412, 0.1801, 0.1365], ["Mo", 0.5399, 0.8448, 0.067], ["Te", 0.2078, 0.5132, 0.0008], ["Te", 0.2094, 0.5152, 0.1363], ["Mo", 0.5402, 0.3446, 0.0675], ["Te", 0.2094, 0.0138, 0.0008], ["Te", 0.2087, 0.0124, 0.135], ["Mo", 0.7071, 0.6793, 0.0673], ["Te", 0.3746, 0.3465, 0.9998], ["Te", 0.3753, 0.3463, 0.1363], ["Mo", 0.874, 0.0134, 0.0678], ["Te", 0.5401, 0.6781, 0.9995], ["Te", 0.5409, 0.6795, 0.1354], ["Mo", 0.708, 0.1793, 0.0682], ["Te", 0.3744, 0.8458, 0.9992], ["Te", 0.3754, 0.8462, 0.1358], ["Mo", 0.8749, 0.513, 0.0673], ["Te", 0.5426, 0.1794, 0.9998], ["Te", 0.5413, 0.179, 0.1361], ["Mo", 0.0415, 0.8454, 0.0668], ["Te", 0.7072, 0.5121, 0.9998], ["Te", 0.7073, 0.512, 0.1348], ["Mo", 0.0411, 0.348, 0.0691], ["Te", 0.7077, 0.013, 0.9999], ["Te", 0.7059, 0.0104, 0.1354], ["O", 0.8663, 0.8352, 0.3052], ["O", 0.4385, 0.7095, 0.3814], ["O", 0.1708, 0.5053, 0.7689], ["O", 0.0388, 0.8554, 0.7056], ["Ta", 0.6729, 0.9079, 0.7732], ["O", 0.9837, 0.4743, 0.8396], ["O", 0.5259, 0.0197, 0.6936], ["Ti", 0.7805, 0.3742, 0.5013], ["O", 0.7596, 0.4806, 0.5387], ["O", 0.5172, 0.3123, 0.7157], ["Ta", 0.6577, 0.8106, 0.6315], ["O", 0.4969, 0.9454, 0.2791], ["O", 0.6445, 0.7637, 0.8103], ["Ta", 0.6759, 0.2958, 0.3764], ["O", 0.8743, 0.8441, 0.5073], ["O", 0.6496, 0.6188, 0.5259], ["O", 0.3253, 0.2373, 0.429], ["O", 0.8518, 0.1759, 0.6287], ["O", 0.875, 0.7052, 0.5876], ["O", 0.5166, 0.7357, 0.4838], ["Ta", 0.5325, 0.3133, 0.7836], ["O", 0.7953, 0.1284, 0.2487], ["O", 0.7578, 0.0623, 0.7218], ["Ti", 0.028, 0.0854, 0.3952], ["O", 0.2412, 0.9698, 0.4138], ["Ti", 0.4753, 0.806, 0.3188], ["Ti", 0.4891, 0.0443, 0.3263], ["O", 0.4996, 0.1501, 0.3968], ["O", 0.015, 0.4567, 0.637], ["Ta", 0.202, 0.2069, 0.83], ["Ta", 0.4269, 0.9776, 0.7545], ["Ti", 0.99, 0.9477, 0.6677], ["Ti", 0.9563, 0.5404, 0.4093], ["Ta", 0.4092, 0.5336, 0.6519], ["O", 0.7584, 0.653, 0.736], ["Ta", 0.9207, 0.7839, 0.3604], ["O", 0.2071, 0.1885, 0.5701], ["O", 0.6515, 0.427, 0.6263], ["Ta", 0.2538, 0.4757, 0.5317], ["O", 0.365, 0.0862, 0.3186], ["Ta", 0.2731, 0.795, 0.5368], ["Ta", 0.8693, 0.4064, 0.7868], ["O", 0.6194, 0.945, 0.634], ["O", 0.6265, 0.2205, 0.5092], ["O", 0.5076, 0.492, 0.4266], ["O", 0.8338, 0.0168, 0.8036], ["O", 0.0436, 0.9528, 0.6009], ["O", 0.3447, 0.3552, 0.6514], ["O", 0.2596, 0.393, 0.8532], ["O", 0.4774, 0.5512, 0.7162], ["Ti", 0.385, 0.699, 0.4435], ["O", 0.8928, 0.1045, 0.378], ["Ti", 0.5907, 0.2799, 0.6567], ["O", 0.1023, 0.3575, 0.5595], ["O", 0.7135, 0.6821, 0.2289], ["O", 0.075, 0.8, 0.3429], ["Ti", 0.211, 0.8192, 0.3843], ["Ta", 0.1878, 0.9792, 0.7377], ["O", 0.2527, 0.5189, 0.6701], ["O", 0.5412, 0.9354, 0.7909], ["Ta", 0.7122, 0.5759, 0.5816], ["Ta", 0.7374, 0.0573, 0.4097], ["Ta", 0.2319, 0.1672, 0.4999], ["Ta", 0.3583, 0.5093, 0.3043], ["O", 0.9716, 0.0496, 0.7153], ["O", 0.8561, 0.3249, 0.5494], ["O", 0.3453, 0.0493, 0.7081], ["O", 0.4659, 0.7187, 0.6436], ["O", 0.6224, 0.8113, 0.3023], ["Ta", 0.1455, 0.4708, 0.8378], ["O", 0.7073, 0.379, 0.8008], ["Ta", 0.9293, 0.1461, 0.7549], ["O", 0.1307, 0.9907, 0.5062], ["O", 0.2453, 0.6098, 0.8676], ["Ti", 0.7039, 0.119, 0.6624], ["O", 0.3132, 0.7949, 0.4649], ["Ti", 0.4343, 0.8534, 0.6576], ["O", 0.74, 0.2062, 0.4254], ["O", 0.6085, 0.3998, 0.3587], ["Ta", 0.4955, 0.1364, 0.5524], ["Ta", 0.0048, 0.8527, 0.5451], ["Ti", 0.2818, 0.1973, 0.6297], ["O", 0.152, 0.0664, 0.7876], ["O", 0.1734, 0.0879, 0.6776], ["O", 0.2535, 0.9031, 0.7809], ["O", 0.3588, 0.6617, 0.287], ["O", 0.1127, 0.7756, 0.5364], ["O", 0.2499, 0.6306, 0.5392], ["O", 0.2862, 0.3513, 0.4977], ["O", 0.7087, 0.7076, 0.4318], ["O", 0.0283, 0.3194, 0.8908], ["O", 0.6451, 0.1981, 0.3188], ["O", 0.562, 0.4825, 0.7999], ["O", 0.9371, 0.464, 0.4671], ["O", 0.8249, 0.8708, 0.6506], ["Ti", 0.9551, 0.3218, 0.595], ["Ti", 0.685, 0.7066, 0.2933], ["O", 0.3799, 0.5167, 0.5769], ["O", 0.9637, 0.4962, 0.7316], ["O", 0.025, 0.2943, 0.7066], ["O", 0.5987, 0.976, 0.3693], ["O", 0.1484, 0.13, 0.8922], ["O", 0.6397, 0.8032, 0.7164], ["O", 0.8524, 0.4171, 0.3645], ["O", 0.319, 0.8232, 0.6078], ["O", 0.2795, 0.3994, 0.2569], ["Ta", 0.0925, 0.4629, 0.7004], ["O", 0.3551, 0.8666, 0.3537], ["O", 0.1253, 0.6499, 0.4003], ["O", 0.0905, 0.1543, 0.4538], ["O", 0.1677, 0.1303, 0.3523], ["O", 0.3869, 0.1782, 0.5157], ["O", 0.5277, 0.5565, 0.3012], ["O", 0.3705, 0.2617, 0.8178], ["Ti", 0.3416, 0.4021, 0.4277], ["O", 0.8615, 0.2556, 0.7845], ["O", 0.496, 0.1394, 0.7895], ["O", 0.6074, 0.1615, 0.6103], ["O", 0.6833, 0.8311, 0.5629], ["O", 0.7127, 0.2647, 0.6907], ["Ta", 0.6759, 0.5392, 0.4076], ["O", 0.3527, 0.8106, 0.7159], ["O", 0.9621, 0.9174, 0.4044], ["O", 0.8832, 0.6434, 0.4129], ["O", 0.7028, 0.4168, 0.4424], ["Ta", 0.6191, 0.633, 0.7615], ["O", 0.0793, 0.2386, 0.7994], ["O", 0.4175, 0.9697, 0.5341], ["O", 0.4251, 0.1896, 0.6141], ["O", 0.2869, 0.4148, 0.3661], ["O", 0.6059, 0.6248, 0.6271], ["O", 0.2884, 0.5254, 0.4573], ["O", 0.7316, 0.9512, 0.4614], ["Ti", 0.3375, 0.1194, 0.3836], ["Ta", 0.6921, 0.7838, 0.4916], ["O", 0.747, 0.6342, 0.3449], ["H", 0.7814, 0.1868, 0.2682], ["H", 0.1809, 0.1731, 0.3202], ["H", 0.7197, 0.0488, 0.2547], ["H", 0.7986, 0.7375, 0.217], ["H", 0.3444, 0.4489, 0.8648], ["H", 0.9451, 0.3065, 0.898], ["H", 0.0534, 0.2874, 0.9199], ["H", 0.1774, 0.0945, 0.9184]]}, "definitions": "The barrier for holes is the channel's valence edge less the insulator's, and that for electrons is the insulator's conduction edge less the channel's. By our own rule, the glass's valence edge passes over one filled level for every 20 anions, which in oxides usually puts it 0.2 to 0.7 eV under the highest, and with nitrogen can put it further. Its conduction edge passes over up to as many empty levels that are spread over fewer than ten atoms.", "run_times": ["r²SCAN and HSE06 on the channel in our DFT code, 2 runs (3 to 12 atoms): 17 to 235 s each on 16 vCPUs (AMD EPYC, Intel Xeon).", "melt, quench and vibrations of the glass with PET-MAD, 6 runs (99 atoms): 1,526 to 2,087 s each on 4 vCPUs (AMD EPYC).", "r²SCAN relaxation of the glass in our DFT code, 6 runs (99 atoms): 142 to 1,364 s each on 16 vCPUs (AMD EPYC, Intel Xeon).", "levels of the glass in our DFT code, once with HSE06 and twice with dielectric-dependent PBE0, 6 runs (99 atoms): 264 to 452 s each on 16 vCPUs (AMD EPYC, Intel Xeon).", "melt and quench of the film with PET-MAD, 16 runs (144 atoms): 1,067 to 2,737 s each on 4 vCPUs (AMD EPYC, Intel Xeon).", "relaxation of the sheet on the film with PET-MAD and D3, 16 runs (180 atoms): 475 to 878 s each on 4 vCPUs (AMD EPYC).", "r²SCAN+rVV10 relaxation of the stack in our DFT code, 16 runs (180 atoms): 129 to 225 s each on 16 vCPUs (AMD EPYC, Intel Xeon)."]}